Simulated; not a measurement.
{"formula": "MoCo3", "space_group": "P6_3/mmc", "property": "core-level shift in X-ray photoemission", "of": {"line": "Mo 3d", "reference": "molybdenum, in space group 229"}, "method": {"name": "r²SCAN without spin–orbit coupling, with a core electron lifted to the Fermi level on one atom in a supercell of 64 atoms, and the valence electrons relaxed (ΔSCF). Our own script subtracts the reference crystal's result", "program": "VASP 6.6.1", "known_error": "Our only tests on magnets were ten lines of Fe, Co, Ni, NiO, Co₃Sn₂S₂, CuBi₂O₄ and VN (to which r²SCAN gives moments), of which divalent Cu's lay 1.5 eV below the measured one, and the others from 0.7 below to 0.4 above, while in ionic oxides without moments most lines were about 1 eV too high."}, "notes": ["A positive shift is a higher binding energy than the reference's. The initial-state part is from the level's depth in the ground state, and the screening part is positive where the hole is screened less well than in the reference. Satellites, vibrations and surfaces are left out.", "The level's depth is from the crystal's own cell, and the screening part from two runs of the supercell with the same settings, with the hole and without. There the hole's atom is a species of its own, and the others may have softer PAW files.", "The reference was calculated at its measured structure.", "The remaining notes are on the crystal's structure and ground state.", "r²SCAN puts the magnetic metals Cr, Fe and Co too low in energy beside many of their compounds, so one that has been made can seem unstable, most of all where that element is among its competing phases.", "A non-collinear magnetic order, of which none was calculated, may be lower.", "r²SCAN can give a metal moments that are too large, or that the real one lacks, and can choose the wrong order."], "caution": "The crystal's structure or ground state is in some doubt; see the notes after the results.", "values": {"binding_energy_from_the_fermi_level_eV": 227.86, "binding_energy_shift_eV": -0.04, "initial_state_part_eV": 0.08, "screening_part_eV": -0.12, "counted_from": "the Fermi level", "reference_counted_from": "the Fermi level"}, "structure": {"cell": {"a": 5.076, "c": 4.132}, "sites": [["Mo", "2c", "1/3", "2/3", 0.25], ["Co", "6h", 0.8374, 0.6748, 0.25]], "relaxed_in": "r²SCAN", "starting_structure": "a measured one from the Crystallography Open Database"}, "ground_state": {"method": "r²SCAN", "program": "our DFT code", "energy_above_hull_meV_per_atom": 102, "magnetic_order": "antiferromagnetic"}, "notes_on_the_results": {"notes": ["The spins were started in the crystal's antiferromagnetic order. The reference, molybdenum, is calculated with no moments allowed, so any shift includes what the moments themselves do.", "The remaining notes are on the crystal's structure and ground state.", "In its magnetic order, a distortion strains the crystal by up to 0.9% and shifts atoms by up to 0.01 Å, which is averaged out in the structure that is given."]}, "run_times": {"this_property": ["VASP, r²SCAN ground state with its core levels, 2 runs: 26 s (1 atom, 24×24×24 k-mesh) and 41 min (16 atoms, 448 k-points, spin-polarised) on 16 vCPUs.", "VASP, r²SCAN ΔSCF core-level binding energy from a ground state and a core-hole run, 2 runs: 4.3 min (27 atoms, 4×4×4 k-mesh) and 84 min (64 atoms, 32 k-points, spin-polarised) on 16 vCPUs (AMD EPYC).", "Together these used 35 vCPU-hours.", "Its runs, timed or not, include those on its reference."]}}